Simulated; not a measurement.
{"formula": "Ca3Ag9Al2", "space_group": "Immm", "property": "optical response and colour of a metal", "method": {"name": "r²SCAN", "program": "dft", "known_error": "In our tests on 21 metals, its reflectance near 633 nm missed the measured one by 4 percentage points in the median, but by 19 to 28 in copper, TiN and AuAl₂, and in an earlier test by 38 in VN."}, "notes": ["The spectrum is that of independent particles, without local fields or spin–orbit coupling. The free electrons' damping isn't calculated, but taken as 0.1 eV. The transitions between bands are smeared by 0.1 eV, and their lifetimes, which would smooth peaks and dips, are left out.", "A reflectance is a flat surface's at normal incidence, and the colour is that of its mirror reflection in daylight. They and ε are means over polarisations. The film is free-standing and has that mean ε, and the sunlight is AM1.5G. The sphere is far smaller than the wavelength, and a value for a range is a mean over photon energy.", "r²SCAN puts the filled d bands of Ag too high, so any transitions from them begin too low, in a true metal by some tenths of an eV.", "The lowest plasmon is taken as the first energy at which ε₁ rises through zero with an ε₂ under 2, or under 5 if that zero is sharp. The strongest peak of energy loss can lie far higher. Over 8 eV ε₁ often grazes zero, so the plasmon can be many eV wide, and another zero could have counted. Its energy hasn't been tested against measurement."], "structure": {"cell": {"a": 4.526, "b": 9.977, "c": 13.025}, "sites": [["Ca", "2a", 0, 0, 0], ["Ca", "4i", 0, 0, 0.3044], ["Ag", "2d", 0.5, 0, 0.5], ["Ag", "8l", 0, 0.2789, 0.1208], ["Ag", "8l", 0, 0.3616, 0.3297], ["Al", "4h", 0, 0.21, 0.5]], "relaxed_in": "r²SCAN", "starting_structure": "a calculated one from the Alexandria database"}, "values": {"unscreened_plasma_energy_of_free_electrons_eV": 4.65, "least_unscreened_plasma_energy_over_polarisations_eV": 3.93, "polarisation_of_plasmon_and_onset": "along a", "lowest_plasmon_eV": 8.39, "interband_onset_eV": null, "reflectance_percent": {"450 nm": 74, "550 nm": 78, "633 nm": 78, "650 nm": 78}, "permittivity_at_633_nm": {"ε1": -17, "ε2": 11}, "interband_ε2": {"0.5 eV": 118, "0.75 eV": 81, "1 eV": 45, "1.25 eV": 25, "1.5 eV": 16, "2 eV": 10, "3 eV": 3.0, "5 eV": 4.7}, "plasmonic_quality_−ε1/ε2_at_633_nm": 1.5, "colour_CIELAB": {"L*": 91, "a*": -1, "b*": 2, "C*": 3}, "sunlight_absorbed_by_an_opaque_piece_percent": 21, "daylight_through_a_10_nm_film_percent": 36, "width_of_hyperbolic_range_eV": 0.0, "absorption_of_a_small_sphere_in_water_um2_per_um3": {"400 to 700 nm": 26, "700 to 1350 nm": 3.0}, "mean_interband_ε2_from_800_to_2500_nm": 52}, "ground_state": {"method": "r²SCAN", "program": "dft", "energy_above_hull_meV_per_atom": 59, "magnetic_order": "none"}, "notes_on_the_results": {"notes": ["The free electrons' plasma energy is 4.65 eV (5.8 along a, 4.0 along b and 3.9 along c). The plasmon is given for light polarised along a, where the crystal conducts best. That polarisation's ε₁ first rises through zero at 4.07 eV, but with an ε₂ of 2.6 that is too damped to count as a plasmon. With such a loss a zero counts only if its width is under a fifth of its energy, and this one's width is 1.64 eV. The lowest zero that is sharp, or has little loss, is the plasmon at 8.39 eV.", "Up to 8 eV, the mean ε₂ of the transitions between bands has a local peak of 5.0 at 5.1 eV. For light polarised along a, the ε₂ of the transitions between bands is already over 1 at 0.3 eV, the lowest energy that is looked at, so no onset is given. A clear window, in which it stays under 1 just above the plasmon, is looked for only where the plasmon lies under 5 eV.", "At 633 nm, depending on the polarisation, it reflects 80% along a, 74% along b and 81% along c, a contrast of 7 points.", "Between 0.5 and 5 eV, a small sphere of it in water absorbs with its most prominent peak at 3.41 eV, where its cross-section for each volume is 172 μm² per μm³ and ε is −3.3 + 1.9i for the polarisation that absorbs most. The sphere's plasmon needs ε₁ near −3.5 and a small ε₂.", "From 4.04 eV to 4.14 eV, ε₁ is negative for one polarisation and positive for another. But to count as hyperbolic it has to be larger in size than ε₂ in both, and no such range is 0.05 eV wide. Within that stretch it comes nearest at 4.06 eV, where ε is −0.05 + 2.6i along a, −0.10 + 3.0i along b and 0.08 + 2.8i along c."]}, "run_times": {"this_property": ["r²SCAN single point with independent-particle optics (14 atoms, 288 k-points, 144-point k-mesh for the optics, 205 bands, k·p interpolation between the k-points): 80 s on 16 vCPUs (Intel Xeon)."]}}